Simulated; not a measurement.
{"formula": "V6GaAs", "space_group": "Pm-3", "property": "electric field gradients and quadrupole couplings", "method": {"name": "r²SCAN", "program": "dft", "known_error": "In our tests on 74 crystals, none a known magnet or with a U, 83 quadrupole couplings lay typically 10% from the measured ones, but small ones can be far off, and in four salts with nearly degenerate d orbitals Fe's Mössbauer splittings were mostly 1.6 to 3 times too large."}, "notes": ["The gradients are for atoms at rest. Vzz is the tensor's principal value of largest size. A coupling is the size of eQVzz/h, for the isotope's tabulated quadrupole moment Q (Stone, IAEA, INDC(NDS)-0833, 2021).", "The gradients are those of the magnetic state, whose order, uneven filling of the orbitals or slight distortion can give a site a gradient or an asymmetry that the structure's symmetry forbids. Where it makes a site's atoms differ, the largest is given. An NQR line leaves out the hyperfine field of that order, which would split it."], "caution": "The crystal's structure or ground state is in some doubt; see the notes after the results.", "values": {"sites": {"V": {"Vzz_1e21_V_per_m2": -2.02, "asymmetry": 0.05, "Vzz_axis": "along ⟨100⟩", "isotope": "51V", "quadrupole_coupling_size_MHz": 2.54, "highest_NQR_line_MHz": 0.544}, "Ga": {"Vzz_1e21_V_per_m2": 0.0}, "As": {"Vzz_1e21_V_per_m2": 0.0}}}, "structure": {"cell": {"a": 4.732}, "sites": [["V", "6f", 0.2533, 0, 0.5], ["Ga", "1a", 0, 0, 0], ["As", "1b", 0.5, 0.5, 0.5]], "relaxed_in": "r²SCAN", "starting_structure": "a calculated one, made by putting other elements into a structure from the Materials Project or the Crystallography Open Database and relaxing it with the learned potential PET-OMat"}, "ground_state": {"method": "r²SCAN", "program": "dft", "energy_above_hull_meV_per_atom": 26, "magnetic_order": "ferromagnetic", "kind_of_order_is_decided_in_this_method": false}, "notes_on_the_results": {"notes": ["Among the atoms of V, Vzz lies along 3 different directions.", "By Löwdin's projections, V's d orbitals hold 4.05 electrons, and dxy + dx²−y² − (dxz + dyz)/2 − dz² is +0.03, with z along the axis of Vzz. These counts move charge from anions to cations, so they compare only between sites with like neighbours, and to about 0.03 electron. A positive imbalance makes Vzz more positive, but uneven p orbitals, which aren't counted, often outweigh it.", "The remaining notes are on the crystal's structure and ground state.", "The magnetic order is undecided, since the lowest states are too close to rank with confidence. DFT often gives a metal weak moments that the real one lacks, so this one's may not be real."]}, "run_times": {"this_property": ["r²SCAN single point with electric field gradients, 2 runs (8 atoms, spin-polarised): 26 s (2,000 k-points) and 43 s (3,456 k-points) on 16 vCPUs (AMD EPYC).", "r²SCAN single point (8 atoms, 864 k-points, spin-polarised): 53 s on 4 vCPUs (AMD EPYC).", "Together these used 22 vCPU-minutes."]}}